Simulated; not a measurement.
{"formula": "Ca2BiO4", "space_group": "Pbam", "property": "relaxed structure and formation energy", "method": {"name": "r²SCAN", "program": "dft", "known_error": "On oxides and halides in our tests, it missed measured formation enthalpies by 0.07 eV per atom and volumes by 1% on average. Its competing phases and elements may have used any of our builds. Put on one zero, their energies agreed within 0.13 meV per atom in nine of ten, but about one magnetic run in fifty ended in another state."}, "notes": ["The values with spin–orbit coupling rest on a further run, with no atom moved. All the others leave it out. In our tests on four compounds of Pb, formation energies lay 0.12 eV per atom below measured enthalpies on average without the coupling, and 0.03 below with it.", "The hull is built from a list of measured and predicted phases of these elements, in the same method. Most of those were relaxed by a learned potential and then loosely by DFT, which in a few left the potential's cell as it was.", "Without spin–orbit coupling, which lowers free atoms of Tl, Pb, Bi and Po, the cohesive energy is too high.", "The states at the Fermi level are averaged over about 0.1 eV.", "A label such as O1 counts that element's sites, in the structure's order.", "The formation energy is relative to fcc Ca, rhombohedral Bi and O₂ molecules.", "Our list of phases has no other structure of this formula, so none was compared."], "caution": "Some of these results are doubtful; see the notes after them.", "structure": {"cell": {"a": 5.842, "b": 9.94, "c": 3.448}, "sites": [["Ca", "4g", 0.0688, 0.3187, 0], ["Bi", "2b", 0, 0, 0.5], ["O", "4g", 0.2413, 0.0442, 0], ["O", "4h", 0.1461, 0.7949, 0.5]], "relaxed_in": "r²SCAN", "before_relaxation": {"source": "a calculated one from the Alexandria database", "space_group": "Pbam", "cell": {"a": 5.904, "b": 10.098, "c": 3.471}, "sites": [["Ca", "4g", 0.0684, 0.3193, 0], ["Bi", "2b", 0, 0, 0.5], ["O", "4g", 0.2444, 0.0433, 0], ["O", "4h", 0.1459, 0.7948, 0.5]]}}, "values": {"formation_energy_eV_per_atom": -2.326, "energy_above_hull_meV_per_atom": 42, "cohesive_energy_eV_per_atom": 4.87, "band_gap_eV": 0.0, "states_at_fermi_level_per_eV_per_atom": 0.31, "unenhanced_sommerfeld_coefficient_mJ_per_K2_per_mol_of_atoms": 0.72, "density_g_per_cm3": 5.86, "volume_Å3_per_atom": 14.3, "magnetic_order": "none", "formation_energy_with_spin_orbit_eV_per_atom": -2.258, "band_gap_with_spin_orbit_eV": 0.0, "states_at_fermi_level_with_spin_orbit_per_eV_per_atom": 0.31, "dimensions_of_bonding": 3, "is_polar": false, "nearest_neighbours_Å": {"Bi–O": 2.21, "Ca–O": 2.35}, "neighbours": {"Ca": "7 O (6 at 2.35 to 2.50 and 1 at 2.91 Å)", "Bi": "6 O (2 at 2.21 and 4 at 2.27 Å) [BiO₆ octahedron, angles 81 to 99°]", "O1": "2 Bi at 2.27 Å and 3 Ca (1 at 2.35, 1 at 2.50 and 1 at 2.91 Å)", "O2": "1 Bi at 2.21 Å and 4 Ca at 2.41 Å"}, "shortest_distances_of_other_pairs_Å": {"Ca–Ca": 3.22, "Bi–Bi": 3.45, "Ca–Bi": 3.54}, "lowest_mixture_of_other_formulas": [{"formula": "Ca4Bi2O9", "space_group": "P2_1/c", "share_of_atoms": 0.536, "formation_energy_eV_per_atom": -2.258, "structure_is_by_analogy": true}, {"formula": "CaBi2O4", "space_group": "C2/c", "share_of_atoms": 0.25, "formation_energy_eV_per_atom": -1.875, "structure_is_from": "the Materials Project"}, {"formula": "CaO", "space_group": "Fm-3m", "share_of_atoms": 0.214, "formation_energy_eV_per_atom": -3.219, "structure_is_from": "the Materials Project"}], "energy_above_that_mixture_meV_per_atom": 42}, "notes_on_the_results": {"notes": ["A learned potential took the relaxation's first steps, and DFT finished it. Its relaxation looked for no distortion of lower symmetry, except any that an order of spins or orbitals brings. A separate calculation of its harmonic phonons, in the same method, gave an imaginary mode. That may mean that the crystal would distort at 0 K, but in a metal or a magnet it can also be only an error of that calculation. These values are for the structure as given.", "Through its 7 O, Ca shares faces with 2 Ca, edges with 3 Ca and 4 Bi, and corners with 6 Ca and 2 Bi. Through its 6 O, Bi shares edges with 8 Ca and 2 Bi, and corners with 4 Ca.", "The relaxed crystal is itself among the listed phases, one from Alexandria.", "No moments survive from a start with parallel spins.", "By the formula's charges, its Bi has a partly filled s shell, so in the real crystal those ions may split into two valences and open a gap. In our tests BaBiO₃, SrBiO₃ and BiO₂ were metals with one Bi site, but had gaps in lower forms with two."]}, "run_times": {"relaxation_and_ground_state": ["The learned potential PET-MAD, first guess at the structure, which DFT may not use (14 atoms): 11 s on 4 vCPUs (AMD EPYC).", "r²SCAN single point, 3 runs (14 atoms): from 9 s (135 k-points, light settings) to 13 s (135 k-points, spin-polarised, light settings) on 4 vCPUs (AMD EPYC), summing to 34 s.", "r²SCAN single point (14 atoms, 448 k-points): 10 s on 16 vCPUs (AMD EPYC).", "r²SCAN relaxation (14 atoms, 192 k-points, 6 steps): 8 s on 16 vCPUs (AMD EPYC).", "r²SCAN single point with band energies (14 atoms, 240 k-points, bands at 219 k-points): 10 s on 16 vCPUs (AMD EPYC).", "r²SCAN single point with density of states (14 atoms, 135 k-points, 1,080-point k-mesh for the density of states): 9 s on 16 vCPUs (AMD EPYC).", "r²SCAN+SOC single point with density of states (14 atoms, 135 k-points, 1,080-point k-mesh for the density of states): 49 s on 16 vCPUs (AMD EPYC).", "Together these used 26 vCPU-minutes."]}}